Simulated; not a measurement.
{"formula": "La2MnPt4Si3", "space_group": "P-4m2", "property": "Bader charges", "method": {"name": "r²SCAN, with Bader's analysis of the density", "program": "our DFT code", "known_error": "In our tests on over 100 crystals, our DFT code's and VASP's mean charges of an element differed by 0.01 e in the median, and by about 0.3 e at most, in perchlorates, where our DFT code's match a calculation with all the electrons."}, "notes": ["Sites are numbered by element in the order of the structure's list, and are given only where an element's atoms differ by 0.05 e or more.", "A Bader charge is not an oxidation state: in a salt it's usually smaller, and in an alloy it also counts how the atoms share the space.", "Our own script averages the atoms' charges, and gives any maximum of the density on a bond between two like atoms of a non-metal or metalloid to those atoms.", "Electrons between the atoms, as in an electride, count as an atom's unless the density has a maximum there.", "The values leave out spin–orbit coupling.", "The remaining notes are on the crystal's structure and ground state.", "r²SCAN can give a metal moments that are too large, or that the real one lacks, and can choose the wrong order."], "values": {"mean_charges_e": {"La": 1.64, "Mn": 0.79, "Pt": -1.49, "Si": 0.63}, "charges_of_unlike_sites_e": {"Pt1": -1.23, "Pt2": -1.25, "Pt3": -1.73, "Si1": 0.37, "Si2": 0.76}, "mean_basin_volumes_Å3": {"La": 20.3, "Mn": 12.0, "Pt": 23.5, "Si": 13.2}}, "structure": {"cell": {"a": 4.313, "c": 10.015}, "sites": [["La", "2g", 0, 0.5, 0.2499], ["Mn", "1a", 0, 0, 0], ["Pt", "1c", 0.5, 0.5, 0.5], ["Pt", "1d", 0, 0, 0.5], ["Pt", "2g", 0, 0.5, 0.8683], ["Si", "1b", 0.5, 0.5, 0], ["Si", "2g", 0, 0.5, 0.6257]], "relaxed_in": "r²SCAN", "starting_structure": "a calculated one from the Alexandria database"}, "ground_state": {"method": "r²SCAN", "program": "our DFT code", "energy_above_hull_meV_per_atom": 9, "magnetic_order": "antiferromagnetic"}, "run_times": {"this_property": ["Our DFT code, r²SCAN single point with Bader charges (40 atoms, 128 k-points, spin-polarised): 6.7 min on 16 vCPUs (Intel Xeon)."]}}